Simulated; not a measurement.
{"formula": "AgBiGe2O6", "space_group": "C2/c", "property": "electric field gradients and quadrupole couplings", "method": {"name": "r²SCAN", "program": "dft", "known_error": "In our tests on 74 crystals, 83 quadrupole couplings of various elements lay typically 10% from the measured ones, and within 25% four times in five, though small ones can be far off."}, "notes": ["The gradients are for atoms at rest. Vzz is the tensor's principal value of largest size. A coupling is the size of eQVzz/h, for the isotope's tabulated quadrupole moment Q (Stone, IAEA, INDC(NDS)-0833, 2021, and for Bi arXiv:2503.19488). A site's number counts its element's sites in the structure's order. The gradients are calculated with harder PAW data than usual, which can change the gradients at elements other than Bi by about a tenth.", "Spin–orbit coupling is left out, which can move the gradients at and beside Bi. In our tests it moved some heavy elements' by next to nothing, and Bi's in Bi₂Se₃ by over half.", "The remaining notes are on the crystal's structure and ground state.", "r²SCAN puts Cu's and Ag's filled d levels too high, so such a compound's gap is typically 0.8 to 1.5 eV too narrow, and can close.", "With spin–orbit coupling a gap in r²SCAN is usually too narrow, so it needn't be nearer the real one than the gap without."], "values": {"sites": {"Ag": {"Vzz_1e21_V_per_m2": -14.2, "asymmetry": 0.4}, "Bi": {"Vzz_1e21_V_per_m2": 8.61, "asymmetry": 0.51, "Vzz_axis": "at 48° to its shortest bond (to O)", "isotope": "209Bi", "quadrupole_coupling_size_MHz": 87.9, "highest_NQR_line_MHz": 14.3}, "Ge": {"Vzz_1e21_V_per_m2": -7.07, "asymmetry": 0.09, "isotope": "73Ge", "quadrupole_coupling_size_MHz": 33.5, "highest_NQR_line_MHz": 5.58}, "O1": {"Vzz_1e21_V_per_m2": 8.92, "asymmetry": 0.46, "isotope": "17O", "quadrupole_coupling_size_MHz": 5.52, "highest_NQR_line_MHz": 1.6}, "O2": {"Vzz_1e21_V_per_m2": 9.17, "asymmetry": 0.53, "isotope": "17O", "quadrupole_coupling_size_MHz": 5.67, "highest_NQR_line_MHz": 1.62}, "O3": {"Vzz_1e21_V_per_m2": 11.3, "asymmetry": 0.5, "isotope": "17O", "quadrupole_coupling_size_MHz": 6.99, "highest_NQR_line_MHz": 2.01}}}, "structure": {"cell": {"a": 10.619, "b": 10.027, "c": 5.637, "beta": 106.53}, "sites": [["Ag", "4e", 0, 0.1983, 0.25], ["Bi", "4e", 0, 0.6199, 0.25], ["Ge", "8f", 0.2042, 0.0792, 0.7424], ["O", "8f", 0.1245, 0.4302, 0.1581], ["O", "8f", 0.1372, 0.2335, 0.6386], ["O", "8f", 0.1418, 0.0345, 0.9934]], "relaxed_in": "r²SCAN", "starting_structure": "a calculated one from the Alexandria database"}, "ground_state": {"method": "r²SCAN", "program": "dft", "energy_above_hull_meV_per_atom": 61, "magnetic_order": "none"}, "notes_on_the_results": {"notes": ["By Löwdin's projections, Bi's p orbital along the axis of Vzz holds 0.48 electrons, and the two across it 0.51 each on average. These counts move charge from anions to cations, so they compare only between sites with like neighbours, and to about 0.03 electron. In our tests an imbalance of under 0.2 electron followed the gradient poorly."]}, "run_times": {"this_property": ["r²SCAN single point with electric field gradients (20 atoms, 144 k-points, 800 eV cutoff): 24 s on 16 vCPUs (AMD EPYC).", "r²SCAN single point (20 atoms, 144 k-points): 13 s on 16 vCPUs (AMD EPYC).", "Together these used 9.9 vCPU-minutes."]}}